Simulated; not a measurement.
{"formula": "Sr3Ag9Zn2", "space_group": "Immm", "property": "plasma frequency and Fermi velocity", "method": {"name": "r²SCAN", "program": "The DFT code and BoltzTraP2 26.3.1", "known_error": "In our tests on 28 metals, its plasma frequencies missed the measured ones by 13% in the median and were mostly too high, most of all in the magnets Fe and FeSn, at 1.7 and 2.6 times the measured."}, "notes": ["BoltzTraP2 interpolated the bands from 5940 irreducible k-points. The sums over the Fermi surface are at 300 K, without spin–orbit coupling. The plasma frequency is Drude's, unscreened. All electrons are taken to have one mean free path λ, which isn't calculated. Correlations that make electrons heavier are left out."], "values": {"plasma_frequency_eV": 4.29, "rms_fermi_velocity_1e5_m_per_s": 6.65, "resistivity_times_mean_free_path_1e-16_ohm_m2": 19.0, "lowest_plasma_frequency_eV": 3.76, "highest_plasma_frequency_eV": 5.12, "resistivity_times_mean_free_path_along_best_axis_1e-16_ohm_m2": 14.3, "resistivity_times_mean_free_path_along_worst_axis_1e-16_ohm_m2": 23.0}, "structure": {"cell": {"a": 4.612, "b": 10.132, "c": 13.369}, "sites": [["Sr", "2a", 0, 0, 0], ["Sr", "4i", 0, 0, 0.3113], ["Ag", "2d", 0.5, 0, 0.5], ["Ag", "8l", 0, 0.2785, 0.1172], ["Ag", "8l", 0, 0.3567, 0.3246], ["Zn", "4h", 0, 0.2287, 0.5]], "relaxed_in": "r²SCAN", "starting_structure": "a calculated one from the Alexandria database"}, "ground_state": {"method": "r²SCAN", "program": "dft", "energy_above_hull_meV_per_atom": 40, "magnetic_order": "none"}, "notes_on_the_results": {"notes": ["The plasma frequency is 5.12 eV along a, 3.86 along c and 3.76 along b, with a root mean square of 4.29. On their own k-mesh, these sums have 0.36 states per eV and atom at the Fermi level.", "The resistivity times λ is 14.3 × 10⁻¹⁶ Ω m² along a, 22.4 along c and 23.0 along b, with a harmonic mean of 19.0."]}, "run_times": {"this_property": ["r²SCAN single point with band energies, 21 runs (14 atoms, 135 k-points): from 9 s (bands at 54 k-points) to 2.0 min (bands at 674 k-points) on 16 vCPUs, summing to 15 min.", "BoltzTraP2, band interpolation and Boltzmann transport, 5 runs (14 atoms): from 4 s (7 bands, 54 irreducible k-points) to 26 s (8 bands, 2,022 irreducible k-points) on 4 vCPUs (Intel Xeon), summing to 51 s.", "BoltzTraP2, band interpolation and Boltzmann transport (14 atoms, 8 bands, 5,940 irreducible k-points): 1.7 min on 32 vCPUs (Intel Xeon).", "Together these used 5.0 vCPU-hours."]}}